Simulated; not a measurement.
{"layers_of": "Al", "formula": "Al", "series": "Only the coverage changes.", "face": "IrAl(110)", "about": "Part of a network of reactions for the thermal atomic layer deposition of IrAl on itself. The slab was cut from the crystal at rev-vdW-DF2's lattice (a = 3.006 Å), and is 6.5 Å thick, with its lowest 50% of atoms held and Al and Ir outermost. In rev-vdW-DF2 it had the lowest surface energy, by only 1 to 3%, of 8 endings of 5 low-index faces that aren't polar, each in its smallest cell, at chemical potentials midway between those of the film's equilibria with its two neighbouring solids. In rev-vdW-DF2's tests of this slab with Cl, CO and an adatom, a finer k-mesh than the energies' moved an energy of adsorption by up to 0.04 eV (2.2%), a wider cell (where the site was the same) by 0.02 eV (1.0%), and more held layers by 0.08 eV (4.1%), where the percentages are of those energies' mean size.", "method": "Plane-wave PAW DFT in our DFT code. rev-vdW-DF2 made the structures and vibrations, from starts that learned potentials proposed, and r²SCAN+rVV10, optB88-vdW and RPBE are single points on those structures. optB88-vdW is close kin to rev-vdW-DF2, so their agreement shows little. RPBE has no dispersion, so it binds large fragments too weakly, to the slab and to each other. A star marks what is adsorbed. Energies are electronic, with no zero-point energy unless they say so. PET-MAD ran with D3 dispersion. The slab is Al32Ir32, with its lowest 32 atoms held, in a cell of 1.02 nm² by 22.5 Å, with a dipole correction. Its k-mesh is 2×2 shifted for structures and 3×3 for energies, which are extrapolated from a Gaussian smearing of 0.2 eV. Each energy had a search for lower electronic states. rev-vdW-DF2's also tested for a magnet, and the other methods have spin only where it found one. Each layer is the lowest that was found with every copy whole and touching the slab, and with no atom of the slab over about 1.8 Å from its site. It has to repeat with the cell, so an order that doesn't fit is missed. Copies may not come within bonding distance, of about 1.25 single bonds, except by metal, Si or B atoms, or as bare P. Nothing here tests a layer against breaking up, or against a compound of the film.", "known_errors": ["Against 9 binding energies of H, O and small molecules on Ru, Rh and Ir, derived from measurements, the mean absolute error was 0.33 eV (29% of the mean size) in rev-vdW-DF2, 0.49 (43%) in r²SCAN+rVV10, 0.33 (29%) in optB88-vdW and 0.29 (25%) in RPBE. In rev-vdW-DF2, all of them were too strong. RPBE's error is mostly that of NH₃ and two alkanes, which it binds too weakly or not at all. In rev-vdW-DF2, 7 differences between them of over 0.2 eV (0.61 on average) were 25% off, and 100% had the right sign. So rev-vdW-DF2 missed our pass mark (0.2 eV and 25%, with differences under 50% off and 85% right in sign). Trends between faces are barely tested. No measured case had a halogen, a precursor or a large ligand, or was on Mo or a compound.", "Against the 7 densest layers seen in vacuum on Ru and Rh, the mean absolute error was 0.10 of a layer (17% of the mean size) in rev-vdW-DF2, 0.14 (23%) in r²SCAN+rVV10, 0.10 (17%) in optB88-vdW and 0.08 (14%) in RPBE. Ours end where one more molecule binds by under 30 kT, partly at assumed temperatures, and Cl's and Br's were 56% and 31% too dense in rev-vdW-DF2, though slow sticking may limit the measured ones. Against 2 measured falls of binding with coverage on Ru, the mean absolute error was 0.18 eV (41% of the mean size) in rev-vdW-DF2, 0.15 (34%) in r²SCAN+rVV10, 0.18 (40%) in optB88-vdW and 0.07 (16%) in RPBE. So rev-vdW-DF2 met our pass mark (20% in the layers, and 0.2 eV and 50% in the falls). No measured case was of a large ligand, or on Mo or a compound.", "For 42 random fragments and faces, a search twice as long from another seed differed by 0.010 eV a copy on average over 216 counts (4% of their mean change with coverage), and 0.24 at worst, where no atom of the slab had moved by over 0.8 Å. Where one had, it was 0.037 eV a copy on average over 69 counts (11% of their mean change with coverage), and 0.23 at worst.", "In 54 random cases with no spin in the narrower cells, VASP's r²SCAN+rVV10 gave the changes in a copy's mean energy with coverage within 0.011 eV of this program's on average (2.4% of their mean size), and 0.05 eV at worst."], "search": "At each count the learned potential PET-MAD began 64 to 80 relaxations, of ordered and random arrangements and of changes to the lowest. Another learned potential also ranked the lowest, with short anneals. DFT relaxed up to 4 of each count, and a lower one may exist.", "reaction": "Al(solid) → Al*", "how_to_read": "A further copy's energy is the mean for those added since the row before. Structures have z from the clean slab's highest atom. Only the last listed copy vibrates, with everything else still, and it needn't be a typical one.", "clean_face_in_rev-vdW-DF2": {"sides_Å": [[10.41, 0.0], [-3.47, 9.82]], "repeats_of_its_smallest_cell": 8, "work_function_eV": 5.22, "highest_atoms_Å": "Al 6.94 6.14 -2.25; Al 1.74 6.14 -2.25; Al 5.21 3.68 -2.25; Al 8.68 1.23 -2.25; Al 0.00 3.68 -2.25; Al 3.47 1.23 -2.25; Al 3.47 8.59 -2.25; Al -1.74 8.59 -2.25; Ir 4.34 6.14 -2.33; Ir -0.87 6.14 -2.33; Ir 2.60 3.68 -2.33; Ir 6.08 1.23 -2.33; Ir 7.81 3.68 -2.33; Ir 0.87 1.23 -2.33; Ir 0.87 8.59 -2.33; Ir 6.08 8.59 -2.33; Al 5.21 7.36 0.00; Al 0.00 7.36 0.00; Al 3.47 4.91 0.00; Al 6.94 2.45 0.00; Al -1.73 4.91 0.00; Al 1.74 2.45 0.00; Al 5.21 0.00 0.00; Al 0.00 0.00 0.00; Ir 6.08 4.91 -0.25; Ir 0.87 4.91 -0.25; Ir 4.34 2.45 -0.24; Ir 7.81 0.00 -0.24; Ir -0.87 2.45 -0.24; Ir 2.60 0.00 -0.24; Ir 2.60 7.36 -0.25; Ir -2.60 7.36 -0.25"}, "layers": [{"copies": 1, "per_nm²": 1.0, "each_further_copy_eV": {"rev-vdW-DF2": -0.88, "r²SCAN+rVV10": -0.91, "optB88-vdW": -0.91, "RPBE": -0.67, "range": "0.24 eV, 28% of their mean size (0.03 eV without RPBE)", "signs": "agree"}, "in_rev-vdW-DF2": {"copies_by_their_bonds": {"Al to 2 Al and 2 Ir": 1}, "bonds_to_the_slab_Å": {"Al–Al": "2.87", "Al–Ir": "2.41"}, "mean_bader_charge_e": 1.16, "work_function_eV": 4.76, "largest_move_of_a_slab_atom_Å": 0.15, "the_last_copy's_wavenumbers_cm-1": "147 230 312", "structure_Å": "Al 8.68 1.23 1.71"}}, {"copies": 4, "per_nm²": 3.9, "each_further_copy_eV": {"rev-vdW-DF2": -0.73, "r²SCAN+rVV10": -0.75, "optB88-vdW": -0.77, "RPBE": -0.52, "range": "0.25 eV, 36% of their mean size (0.04 eV without RPBE)", "signs": "agree"}, "mean_of_all_copies_eV": {"rev-vdW-DF2": -0.77, "r²SCAN+rVV10": -0.79, "optB88-vdW": -0.8, "RPBE": -0.56}, "in_rev-vdW-DF2": {"copies_by_their_bonds": {"Al to 2 Al and 2 Ir": 4}, "bonds_to_the_slab_Å": {"Al–Al": "2.88", "Al–Ir": "2.43 to 2.44"}, "to_the_nearest_other_copy_Å": "4.25", "mean_bader_charge_e": 1.07, "work_function_eV": 4.16, "largest_move_of_a_slab_atom_Å": 0.2, "the_last_copy's_wavenumbers_cm-1": "130 216 290", "structure_Å": "Al 8.68 1.23 1.75; Al 5.21 3.68 1.75; Al 1.74 6.14 1.75; Al -1.73 8.59 1.75"}}, {"copies": 6, "per_nm²": 5.9, "each_further_copy_eV": {"rev-vdW-DF2": -0.23, "r²SCAN+rVV10": -0.27, "optB88-vdW": -0.25, "RPBE": -0.19, "range": "0.08 eV, 34% of their mean size (0.04 eV without RPBE)", "signs": "agree"}, "mean_of_all_copies_eV": {"rev-vdW-DF2": -0.59, "r²SCAN+rVV10": -0.61, "optB88-vdW": -0.62, "RPBE": -0.44}, "in_rev-vdW-DF2": {"copies_by_their_bonds": {"Al to 2 Al and 2 Ir": 4, "Al to 1 Al and 2 Ir": 2}, "bonds_to_the_slab_Å": {"Al–Al": "2.65 to 2.96", "Al–Ir": "2.48 to 2.69"}, "to_the_nearest_other_copy_Å": "2.82 to 2.97", "contacts_of_bonding_length_between_copies": {"Al–Al": 5}, "mean_bader_charge_e": 0.91, "work_function_eV": 4.51, "largest_move_of_a_slab_atom_Å": 0.27, "the_last_copy_is_bonded": "Al to 1 Al and 2 Ir", "the_last_copy's_wavenumbers_cm-1": "104 173 220", "structure_Å": "Al 7.53 5.72 1.98; Al 8.71 1.36 1.86; Al 5.31 3.75 1.85; Al 1.63 6.07 1.85; Al -1.77 8.47 1.86; Al -0.59 4.10 1.98"}}, {"copies": 8, "per_nm²": 7.8, "each_further_copy_eV": {"rev-vdW-DF2": -0.28, "r²SCAN+rVV10": -0.37, "optB88-vdW": -0.29, "RPBE": -0.3, "range": "0.09 eV, 29% of their mean size (0.09 eV without RPBE)", "signs": "agree"}, "mean_of_all_copies_eV": {"rev-vdW-DF2": -0.51, "r²SCAN+rVV10": -0.55, "optB88-vdW": -0.54, "RPBE": -0.4}, "in_rev-vdW-DF2": {"copies_by_their_bonds": {"Al to 2 Al and 2 Ir": 6, "Al to 1 Al and 2 Ir": 2}, "bonds_to_the_slab_Å": {"Al–Al": "2.65 to 3.07", "Al–Ir": "2.48 to 3.03"}, "to_the_nearest_other_copy_Å": "2.62 to 2.81", "contacts_of_bonding_length_between_copies": {"Al–Al": 10}, "mean_bader_charge_e": 0.69, "work_function_eV": 4.51, "largest_move_of_a_slab_atom_Å": 0.25, "the_last_copy_is_bonded": "Al to 1 Al and 2 Ir", "the_last_copy's_wavenumbers_cm-1": "161 179 224", "structure_Å": "Al 6.89 -0.95 1.93; Al -0.76 6.30 2.11; Al 8.09 1.65 1.99; Al -0.28 3.63 1.93; Al 0.75 8.43 2.11; Al 6.99 5.85 1.93; Al 3.75 1.28 1.93; Al 5.80 3.26 1.99"}}, {"copies": 10, "per_nm²": 9.8, "each_further_copy_eV": {"rev-vdW-DF2": -0.48, "r²SCAN+rVV10": -0.58, "optB88-vdW": -0.46, "RPBE": -0.47, "range": "0.12 eV, 24% of their mean size (0.12 eV without RPBE)", "signs": "agree"}, "mean_of_all_copies_eV": {"rev-vdW-DF2": -0.51, "r²SCAN+rVV10": -0.56, "optB88-vdW": -0.52, "RPBE": -0.42}, "in_rev-vdW-DF2": {"copies_by_their_bonds": {"Al to 2 Al and 1 Ir": 4, "Al to 1 Al and 2 Ir": 4, "Al to 2 Al and 2 Ir": 2}, "bonds_to_the_slab_Å": {"Al–Al": "2.69 to 3.16", "Al–Ir": "2.48 to 3.00"}, "to_the_nearest_other_copy_Å": "2.60 to 2.86", "contacts_of_bonding_length_between_copies": {"Al–Al": 20}, "mean_bader_charge_e": 0.59, "work_function_eV": 4.29, "largest_move_of_a_slab_atom_Å": 0.21, "the_last_copy_is_bonded": "Al to 1 Al and 2 Ir", "the_last_copy's_wavenumbers_cm-1": "170 211 320", "structure_Å": "Al 6.64 8.13 2.17; Al 6.55 1.08 2.45; Al 3.62 8.36 1.95; Al 7.47 5.67 2.09; Al 2.01 6.00 1.85; Al 3.75 1.09 1.85; Al 8.37 3.22 2.17; Al 4.81 5.99 2.45; Al 5.36 3.45 1.95; Al 9.21 0.76 2.09"}}, {"copies": 12, "per_nm²": 11.7, "each_further_copy_eV": {"rev-vdW-DF2": -0.45, "r²SCAN+rVV10": -0.42, "optB88-vdW": -0.46, "RPBE": -0.35, "range": "0.11 eV, 26% of their mean size (0.04 eV without RPBE)", "signs": "agree"}, "mean_of_all_copies_eV": {"rev-vdW-DF2": -0.5, "r²SCAN+rVV10": -0.54, "optB88-vdW": -0.51, "RPBE": -0.4}, "in_rev-vdW-DF2": {"copies_by_their_bonds": {"Al to 2 Al and 2 Ir": 8, "Al to 2 Al": 4}, "bonds_to_the_slab_Å": {"Al–Al": "2.96 to 3.04", "Al–Ir": "2.55 to 2.65"}, "to_the_nearest_other_copy_Å": "2.70", "contacts_of_bonding_length_between_copies": {"Al–Al": 24}, "mean_bader_charge_e": 0.54, "work_function_eV": 4.43, "largest_move_of_a_slab_atom_Å": 0.12, "the_last_copy_is_bonded": "Al to 2 Al and 2 Ir", "the_last_copy's_wavenumbers_cm-1": "190 190 255", "structure_Å": "Al 6.08 1.23 2.56; Al 6.08 8.59 2.56; Al -0.87 6.14 2.56; Al 2.60 3.68 2.56; Al 5.24 3.73 1.98; Al 8.71 1.28 1.98; Al -1.70 8.64 1.98; Al 1.77 6.18 1.98; Al 3.44 1.18 1.98; Al 3.44 8.54 1.98; Al 6.91 6.09 1.98; Al -0.03 3.63 1.98"}}, {"copies": 14, "per_nm²": 13.7, "each_further_copy_eV": {"rev-vdW-DF2": -0.07, "r²SCAN+rVV10": -0.13, "optB88-vdW": -0.03, "RPBE": -0.08, "range": "0.10 eV, of values near zero (0.10 eV without RPBE)", "signs": "too near zero to tell"}, "mean_of_all_copies_eV": {"rev-vdW-DF2": -0.44, "r²SCAN+rVV10": -0.48, "optB88-vdW": -0.44, "RPBE": -0.36}, "in_rev-vdW-DF2": {"copies_by_their_bonds": {"Al to 2 Al and 2 Ir": 4, "Al to 1 Al and 2 Ir": 4, "Al to 2 Al and 1 Ir": 4, "no bond to the slab": 2}, "bonds_to_the_slab_Å": {"Al–Al": "2.75 to 3.15", "Al–Ir": "2.58 to 2.90"}, "to_the_nearest_other_copy_Å": "2.58 to 2.69", "contacts_of_bonding_length_between_copies": {"Al–Al": 34}, "mean_bader_charge_e": 0.46, "work_function_eV": 4.4, "largest_move_of_a_slab_atom_Å": 0.25, "the_last_copy_is_bonded": "Al to 2 Al and 1 Ir", "the_last_copy's_wavenumbers_cm-1": "141 182 253", "structure_Å": "Al 0.15 3.41 1.97; Al 8.99 1.17 1.97; Al 5.63 3.34 2.11; Al 7.40 5.85 2.11; Al -0.42 5.82 2.69; Al 6.52 0.91 2.68; Al 4.77 5.83 2.40; Al 2.04 6.08 1.97; Al 3.63 8.32 1.97; Al 6.42 8.35 2.23; Al 2.95 3.44 2.23; Al 3.93 0.94 2.11; Al -1.31 8.25 2.11; Al 1.30 0.92 2.40"}}, {"copies": 16, "per_nm²": 15.6, "each_further_copy_eV": {"rev-vdW-DF2": -0.26, "r²SCAN+rVV10": -0.33, "optB88-vdW": -0.22, "RPBE": -0.17, "range": "0.16 eV, 65% of their mean size (0.11 eV without RPBE)", "signs": "agree"}, "mean_of_all_copies_eV": {"rev-vdW-DF2": -0.41, "r²SCAN+rVV10": -0.46, "optB88-vdW": -0.42, "RPBE": -0.33}, "in_rev-vdW-DF2": {"copies_by_their_bonds": {"Al to 1 Al and 2 Ir": 8, "Al to 2 Al and 1 Ir": 8}, "bonds_to_the_slab_Å": {"Al–Al": "2.68 to 3.03", "Al–Ir": "2.73 to 2.77"}, "to_the_nearest_other_copy_Å": "2.58", "contacts_of_bonding_length_between_copies": {"Al–Al": 48}, "mean_bader_charge_e": 0.4, "work_function_eV": 4.38, "largest_move_of_a_slab_atom_Å": 0.18, "the_last_copy_is_bonded": "Al to 2 Al and 1 Ir", "the_last_copy's_wavenumbers_cm-1": "133 223 316", "structure_Å": "Al 8.08 1.65 2.08; Al 2.88 9.01 2.08; Al 0.24 9.04 2.34; Al 7.18 4.13 2.34; Al 1.97 4.13 2.34; Al 5.44 9.04 2.34; Al 6.35 6.56 2.08; Al -2.33 9.01 2.08; Al 3.71 6.58 2.34; Al 0.24 1.67 2.34; Al 1.14 6.56 2.08; Al -0.59 4.10 2.08; Al -1.50 6.58 2.34; Al 4.61 4.10 2.08; Al 2.88 1.65 2.08; Al 5.44 1.67 2.34"}}], "denser_layers": "With 17 copies PET-MAD's relaxations left no such layer: a copy rose out of contact with the slab (32 starts). DFT didn't try that count. So the last row is where the search ended, and a real layer may saturate before or after it.", "unevenness": "In rev-vdW-DF2 these counts lie above patches of a thinner and a denser layer: 6 (0.26 eV a cell), 8 (0.41 eV a cell). Either the copies gather into islands, or the cell or the search missed a lower arrangement.", "whether_the_methods_agree_on_further_copies": {"margin_eV": 0.05, "on_each_member's_sign": {"agree": 7, "disagree": 0, "too_close_to_tell": 1}, "on_each_pair's_order": {"agree": 23, "disagree": 0, "too_close_to_tell": 5}}, "run_times": ["a search for a fragment's layers with the learned potential PET-MAD (84 atoms): 885 s on 16 vCPUs (AMD EPYC).", "anneals by molecular dynamics, and relaxations with a learned potential, and not DFT, 8 runs (65 to 80 atoms): 99 to 128 s each on one shared H100.", "relaxations with a learned potential, and not DFT, 8 runs (65 to 80 atoms): 1 s each on one shared H100.", "rev-vdW-DF2 relaxation of a slab in our DFT code, 31 runs (64 to 80 atoms): 18 to 72 s each on 16 vCPUs (AMD EPYC).", "rev-vdW-DF2 single point on a slab in our DFT code, with a search for lower electronic states, 10 runs (64 to 80 atoms): 18 to 243 s each on 16 vCPUs (AMD EPYC).", "r²SCAN+rVV10 single point on a slab in our DFT code, with a search for lower electronic states, 9 runs (64 to 80 atoms): 67 to 151 s each on 16 vCPUs (AMD EPYC).", "optB88-vdW single point on a slab in our DFT code, with a search for lower electronic states, 9 runs (64 to 80 atoms): 24 to 126 s each on 16 vCPUs (AMD EPYC, Intel Xeon).", "RPBE single point on a slab in our DFT code, with a search for lower electronic states, 9 runs (64 to 80 atoms): 18 to 38 s each on 16 vCPUs (AMD EPYC).", "rev-vdW-DF2 force constants of an adsorbate by finite differences in our DFT code, 8 runs (65 to 80 atoms): 56 to 91 s each on 16 vCPUs (AMD EPYC)."]}